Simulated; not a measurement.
{"formula": "CuAl", "space_group": "C2/m", "property": "dilute substitutional solute", "of": {"solute": "In"}, "method": {"name": "r²SCAN supercell, relaxed in a fixed cell and corrected for its strain", "program": "dft", "known_error": "In pure non-magnetic metals, plain r²SCAN missed 22 measured heats of solution by 0.13 eV on average and up to 0.5, 32 changes of volume by 0.6 Å³ and up to 3.8, with transition metals' the worst, and 18 bindings with a vacancy by 0.07 eV and up to 0.2, and all three heats at saturation were 0.3 to 0.7 eV too high; no compound was checked."}, "notes": ["One atom of In took the place of one of Al or Cu in a supercell of 80 atoms that repeats every 10.6 Å, and the atoms were relaxed in the fixed cell. Each of six unlike sites was calculated.", "An element's sites are numbered in the order in which the structure lists them."], "values": {"replaces": "Al", "site": ["Al", "4i", 0.1557, 0, 0.8499], "heat_of_solution_from_its_element_eV": 0.34, "chemical_potential_of_the_replaced_atom_for_that_heat_from_its_element_eV": -0.26, "heat_of_solution_at_saturation_eV": 0.35, "change_of_volume_Å3_per_solute_atom": 6.6}, "structure": {"cell": {"a": 11.989, "b": 4.064, "c": 6.859, "beta": 124.98}, "sites": [["Cu", "2a", 0, 0, 0], ["Cu", "4i", 0.1088, 0, 0.4455], ["Cu", "4i", 0.2579, 0, 0.2753], ["Al", "2d", 0, 0.5, 0.5], ["Al", "4i", 0.1557, 0, 0.8499], ["Al", "4i", 0.3773, 0, 0.7591]], "relaxed_in": "r²SCAN", "starting_structure": "a measured one from the Crystallography Open Database"}, "ground_state": {"method": "r²SCAN", "program": "dft", "energy_above_hull_meV_per_atom": 0, "magnetic_order": "none"}, "notes_on_the_results": {"notes": ["Its heat of solution on Al2 is 0.34 eV, counted from tetragonal In (space group I4/mmm). That is for the growth of the host that favours the solute most, with a chemical potential, counted from the element at 0 K, of −0.26 eV for Al, in equilibrium with solid Cu₉Al₄ from the Materials Project. The heat would be 0.48 eV on Al3, 0.74 eV on Al1, 1.48 eV on Cu1, 1.81 eV on Cu2 and 1.85 eV on Cu3, in the growth that favours each. So those differences needn't be site preferences. The In prefers the site of Al2 to that of Cu1 by 1.24 eV where the host is grown poorest in Al, and the site of Al2 to that of Cu1 by 1.04 eV where it is poorest in Cu. At saturation the heat on Al2 is 0.35 eV, with chemical potentials, counted from the elements at 0 K, of −0.01 eV for In and −0.26 eV for Al, in equilibrium with solid Cu₉Al₄ from the Materials Project and solid CuIn₂ (structure by analogy). That heat depends on how stable solid CuIn₂ really is, for which only a predicted structure was used. The higher the heat at saturation, the less dissolves.", "With the In on Al2, relaxing moves the nearest atoms: 6 Cu by 0.08 Å outwards on average; 4 Al by 0.05 Å outwards on average. The In ends 0.05 Å off the site, and as nearest neighbours has 6 Cu at 2.53 to 2.72 Å and 4 Al at 2.90 to 2.94 Å. By the cell's stress and the host's bulk modulus, each atom of In would swell the crystal by 6.6 Å³, or 48% of a mean atom's volume. For the fixed cell's strain, 0.01 eV has been taken off its energy there. This state has no moments, and no run started with one on the solute.", "On Al3 the In would change the volume by +7.4 Å³, and has 8 Cu at 2.56 to 2.84 Å and 2 Al at 2.92 to 2.95 Å. On Al1 it would change the volume by +7.9 Å³, and has 6 Cu at 2.48 to 2.64 Å and 6 Al at 2.93 to 2.97 Å. On Cu1 it would change the volume by +15.1 Å³, and has 4 Cu at 2.59 Å and 6 Al at 2.69 to 2.81 Å. On Cu2 it would change the volume by +14.2 Å³, and has 4 Cu at 2.57 to 2.66 Å and 7 Al at 2.71 to 2.83 Å.", "No site between the atoms was calculated. Each cell was relaxed again after the In had been pushed 0.3 Å off its place, so that no symmetry could hold it. That gained no more than 0.02 eV. A lower form may still have been missed. Zero-point motion and the entropy of vibrations are left out."]}, "run_times": {"this_property": ["Choice of a supercell: 3 s on 16 vCPUs (AMD EPYC).", "r²SCAN single point (10 atoms, 1,176 k-points): 2.4 min on 4 vCPUs (Intel Xeon 6975P-C).", "r²SCAN single point, 14 runs: from 34 s (10 atoms, 1,176 k-points) to 4.5 min (80 atoms, 147 k-points) on 16 vCPUs (AMD EPYC), summing to 33 min.", "r²SCAN relaxation in a fixed cell, 18 runs (80 atoms, 16 k-points): from 45 s to 1.9 min (both of those: 5 steps) on 16 vCPUs (AMD EPYC), summing to 23 min.", "Together these used 15 vCPU-hours.", "Its runs, timed or not, include those on the perfect crystal, but not any shared ones behind its elements' energies and its competing phases."]}}